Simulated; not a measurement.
{"formula": "Sr4Se3S", "space_group": "R-3m", "property": "point defect", "of": {"defect": "interstitial H"}, "method": {"name": "HSE06 supercell at one k-point, with the atoms held where r²SCAN+rVV10 left them after a search in PBEsol, and corrected for its size", "program": "VASP 6.6.1, with our DFT code for the band gap and the permittivities, and pydefect 0.10.1 for the correction", "known_error": "Hydrogen's levels were 0.09 eV from measured ones on average in eight semiconductors, though in wide gaps it came out deep where a shallow state is also seen."}, "notes": ["Charges from +1 to −1 were calculated, in a supercell of 56 atoms whose images lie 11.6 Å apart. There, at one mean-value k-point, away from Γ, VASP relaxed eleven defect structures with PBEsol, and then, with r²SCAN+rVV10, the best at each charge that the defect held. A relaxation stops, often at its first step in the second functional, once it is predicted to gain under 4 meV more in the first or 8 meV in the second, and that gain is counted. One that runs out of steps may have up to 50 meV left. The size correction (after Kumagai and Oba) uses a static permittivity of 10.2.", "Only its likeliest places were calculated, so a lower one may have been missed. Only the nearest neighbours are listed, so longer bonds may be left out.", "The remaining notes are on the crystal's structure and ground state.", "The gap in r²SCAN+rVV10 is typically 20 to 30% too narrow, by our tests."], "caution": "Some of these results are doubtful; see the notes after them.", "values": {"host_band_gap_eV": 3.09, "stable_charges": [1, -1], "transition_levels": [{"charges": "+1/-1", "above_valence_band_eV": 1.85, "below_conduction_band_eV": 1.25}]}, "structure": {"cell": {"a": 4.373, "c": 42.869}, "sites": [["Sr", "6c", 0, 0, 0.127], ["Sr", "6c", 0, 0, 0.3757], ["Se", "3a", 0, 0, 0], ["Se", "6c", 0, 0, 0.2486], ["S", "3b", 0, 0, 0.5]], "relaxed_in": "r²SCAN+rVV10", "starting_structure": "a calculated one from the Materials Project"}, "ground_state": {"method": "r²SCAN+rVV10", "program": "our DFT code", "energy_above_hull_meV_per_atom": 4, "magnetic_order": "none"}, "notes_on_the_results": {"notes": ["VASP then ran HSE06 on three of the defect's structures and on the perfect cell, with the atoms held. Those are the states that were stable in r²SCAN or might become so, and the hybrid hasn't tested any other charge. The valence-band top is the perfect cell's highest level, moved by r²SCAN's step from its k-point to the true top, and the gap of 3.1 eV is HSE06's by our DFT code.", "As the Fermi level rises through the gap, the defect's charge goes from +1 to −1. (+1/−1) lies 1.85 eV above the valence-band top and 1.25 eV below the conduction-band bottom. It takes more than one electron at once (negative U), and there the charge 0 lies 0.64 eV higher.", "Counting from the valence-band top, the study from r²SCAN+rVV10's energies, in the same gap, has (+1/−1) at 1.75 eV.", "At a charge of +1, it has 1 S at 1.37 Å. At a charge of −1, it has 4 Sr at 2.39 to 2.45 Å, 3 S at 2.88 Å and 1 Se at 2.88 Å.", "HSE06 often makes so wide a gap too narrow, by a few tenths of an eV or, in the widest, by over 2 eV, so levels may lie further from one edge or both than is given, and one just inside the true gap may be missed."]}, "run_times": {"this_property": ["Our DFT code, r²SCAN single point, 2 runs (8 atoms): 5 s (49 k-points) and 12 s (196 k-points) on 4 vCPUs (AMD EPYC).", "Our DFT code, r²SCAN single point with band energies, 2 runs (8 atoms, 49 k-points): 9 s (bands at 9 k-points) and 11 s (bands at 41 k-points) on 4 vCPUs (AMD EPYC).", "Our DFT code, HSE06 single point with band energies (8 atoms, 49 k-points, bands at 1 k-point): 26 s on 16 vCPUs (AMD EPYC).", "Our DFT code, r²SCAN single point with band energies (8 atoms, 100 k-points, bands at 4 k-points): 16 s on 4 vCPUs (Intel Xeon).", "Our DFT code, r²SCAN DFPT Γ-point phonons, permittivity and Born charges with their ground state (8 atoms, 49 k-points, further k-points of its own for the field's response): 14 s on 16 vCPUs (AMD EPYC).", "pydefect, finite-size charge corrections, 13 runs: 2 to 4 s each on 4 vCPUs (Intel Xeon), summing to 32 s.", "Its runs, timed or not, include those on the perfect crystal, and the semilocal search for the defect's structures."]}}